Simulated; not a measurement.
{"formula": "EuHf(AsO4)2", "space_group": "C2", "property": "band gap", "method": {"name": "HSE06, without phonons or spin–orbit coupling", "program": "our DFT code", "known_error": "In our tests on three rock-salt chalcogenides of divalent europium, HSE06's gap was 1 to 1.5 eV narrower than the measured one, and we have no test on its other compounds."}, "notes": ["Whether the gap is direct is judged in the zone of the magnetic cell, which is twice as large as the crystal's primitive cell and folds its bands.", "With divalent europium this gap depends on the code: VASP's is usually about 0.3 eV narrower than our DFT code's.", "HSE06 with spin–orbit coupling isn't set up here for magnets.", "The remaining notes are on the crystal's structure and ground state.", "r²SCAN can make the volume of a compound of divalent Eu 5% too small.", "Going by its formulas, the lowest mixture of competing phases holds more trivalent Eu than the crystal does. r²SCAN binds that ion too weakly, and so puts the crystal too low against that mixture, by up to about 50 meV per atom.", "r²SCAN puts europium's filled 4f states too high, so the real gap may be much wider than r²SCAN's.", "r²SCAN can choose the wrong magnetic order, or give one to a crystal that really has none."], "caution": "The crystal's structure or ground state is in some doubt; see the notes after the results.", "structure": {"cell": {"a": 8.379, "b": 5.583, "c": 7.533, "beta": 91.95}, "sites": [["Eu", "2a", 0, 0, 0], ["Hf", "2b", 0, 0.9544, 0.5], ["As", "4c", 0.1328, 0.4518, 0.2723], ["O", "4c", 0.0066, 0.2151, 0.302], ["O", "4c", 0.0304, 0.7146, 0.2866], ["O", "4c", 0.2065, 0.4121, 0.0732], ["O", "4c", 0.2387, 0.9448, 0.5518]], "relaxed_in": "r²SCAN", "starting_structure": "a calculated one from the Alexandria database"}, "values": {"band_gap_eV": 2.14, "gap_type": "indirect", "least_direct_gap_eV": 2.17, "band_gap_with_spin_orbit_eV": null}, "ground_state": {"method": "r²SCAN", "program": "our DFT code", "energy_above_hull_meV_per_atom": 69, "band_gap_eV": 0.18, "band_gap_with_spin_orbit_eV": 0.0, "magnetic_order": "antiferromagnetic", "kind_of_order_is_decided_in_this_method": false}, "notes_on_the_results": {"notes": ["The remaining notes are on the crystal's structure and ground state.", "The magnetic order is undecided, since the lowest states are too close to rank with confidence."]}, "run_times": {"this_property": ["Our DFT code, HSE06 single point with band energies (24 atoms, 30 k-points, bands at 5 k-points, spin-polarised): 3.3 min on 16 vCPUs (Intel Xeon)."]}}